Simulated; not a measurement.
{"formula": "LuAlO3", "space_group": "Cmcm", "property": "electric field gradients and quadrupole couplings", "method": {"name": "r²SCAN", "program": "dft", "known_error": "In our tests on 74 crystals, 83 quadrupole couplings of various elements lay typically 10% from the measured ones, and within 25% four times in five, though small ones can be far off."}, "notes": ["The gradients are for atoms at rest. Vzz is the tensor's principal value of largest size. A coupling is the size of eQVzz/h, for the isotope's tabulated quadrupole moment Q (Stone, IAEA, INDC(NDS)-0833, 2021). A site's number counts its element's sites in the structure's order.", "Spin–orbit coupling is left out, which can move the gradients at and beside Lu. In our tests it moved some heavy elements' by next to nothing, and Bi's in Bi₂Se₃ by over half.", "The remaining notes are on the crystal's structure and ground state.", "The gap in r²SCAN is typically 20 to 30% too narrow, by our tests."], "caution": "Some of these results are doubtful; see the notes after them.", "values": {"sites": {"Lu1": {"Vzz_1e21_V_per_m2": -28.5, "asymmetry": 0.92, "isotope": "175Lu", "quadrupole_coupling_size_MHz": 2404, "highest_NQR_line_MHz": 468}, "Lu2": {"Vzz_1e21_V_per_m2": 23.4, "asymmetry": 0.39, "isotope": "175Lu", "quadrupole_coupling_size_MHz": 1971, "highest_NQR_line_MHz": 416}, "Al1": {"Vzz_1e21_V_per_m2": 4.29, "asymmetry": 0.73, "Vzz_axis": "along b", "isotope": "27Al", "quadrupole_coupling_size_MHz": 15.2, "highest_NQR_line_MHz": 4.21}, "Al2": {"Vzz_1e21_V_per_m2": 4.34, "asymmetry": 0.99, "isotope": "27Al", "quadrupole_coupling_size_MHz": 15.4, "highest_NQR_line_MHz": 4.08}, "O1": {"Vzz_1e21_V_per_m2": -1.55, "asymmetry": 0.47, "isotope": "17O", "quadrupole_coupling_size_MHz": 0.959, "highest_NQR_line_MHz": 0.277}, "O2": {"Vzz_1e21_V_per_m2": 2.5, "asymmetry": 0.31, "isotope": "17O", "quadrupole_coupling_size_MHz": 1.55, "highest_NQR_line_MHz": 0.455}, "O3": {"Vzz_1e21_V_per_m2": -1.44, "asymmetry": 0.45, "isotope": "17O", "quadrupole_coupling_size_MHz": 0.894, "highest_NQR_line_MHz": 0.259}, "O4": {"Vzz_1e21_V_per_m2": 1.41, "asymmetry": 0.36, "isotope": "17O", "quadrupole_coupling_size_MHz": 0.871, "highest_NQR_line_MHz": 0.255}}}, "structure": {"cell": {"a": 11.059, "b": 6.355, "c": 10.317}, "sites": [["Lu", "4a", 0, 0, 0], ["Lu", "8e", 0.3323, 0, 0], ["Al", "4c", 0, 0.3804, 0.25], ["Al", "8g", 0.1397, 0.8063, 0.25], ["O", "4c", 0, 0.9461, 0.25], ["O", "8f", 0, 0.3169, 0.0831], ["O", "8g", 0.1361, 0.5272, 0.25], ["O", "16h", 0.1758, 0.1574, 0.5875]], "relaxed_in": "r²SCAN", "starting_structure": "a calculated one from the Materials Project"}, "ground_state": {"method": "r²SCAN", "program": "dft", "energy_above_hull_meV_per_atom": 112, "magnetic_order": "none"}, "notes_on_the_results": {"notes": ["By Löwdin's projections, Al1's p orbital along the axis of Vzz holds 0.37 electrons, and the two across it 0.43 each on average; Al2's p orbital along the axis of Vzz holds 0.37 electrons, and the two across it 0.44 each on average. These counts move charge from anions to cations, so they compare only between sites with like neighbours, and to about 0.03 electron. In our tests an imbalance of under 0.2 electron followed the gradient poorly.", "Where the asymmetry is near 1, Vzz's sign and axis say little.", "The remaining notes are on the crystal's structure and ground state.", "Started from a learned potential's guess instead, DFT relaxes the crystal into another form, with space group P6_3/mmc and 11.29 Å³ per atom, which is 29 meV per atom lower.", "Another structure of this formula, one from the Materials Project in space group Pnma, lies 104 meV per atom below the crystal."]}, "run_times": {"this_property": ["r²SCAN single point with electric field gradients (30 atoms, 108 k-points): 15 s on 16 vCPUs (Intel Xeon).", "r²SCAN single point (30 atoms, 108 k-points): 19 s on 16 vCPUs (Intel Xeon).", "Together these used 9.1 vCPU-minutes."]}}